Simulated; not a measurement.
{"formula": "YMg5Pt2", "space_group": "Immm", "property": "orbital make-up of the electronic states", "method": {"name": "r²SCAN, with Löwdin's projections of the states", "program": "our DFT code", "known_error": "In our tests on 61 crystals, our DFT code and VASP agreed within 0.05 eV on a centre and 1 point on a share nine times in ten, but another choice of orbitals often changes a share by 10 to 60% of itself, and typically moves a centre by 0.1 eV, or by 0.3 for an early metal's d and 0.7 for a metal's p."}, "notes": ["Our DFT code projects the states on free atoms' orbitals, made orthogonal by Löwdin's method, and our own script averages over energy, so counts and shares are approximate.", "A shell's centre is the mean energy of the middle 80% of its filled states, over all its element's atoms, and its marks are the means around their 10% and 90% points. Its count includes its share of the bonds, so a formally empty shell has one too.", "Energies are from the Fermi level, and states are counted down to −12 eV, or −17 for Y 4d. A shell may have gaps between its marks, so its centre is a mean and needn't be a level. Weight in a distant band can pull a mark far out, and the centre too.", "Densities of states are of both spins, and are converged to about 5%, except beside narrow peaks and in dips. Those at the Fermi level are averaged over about 0.1 eV, so beside a steep edge they take in its tail.", "The d shell of Y is wide enough to take in part of the neighbours' states, so its weight in the filled states and at the Fermi level can be too high.", "These states are calculated without spin–orbit coupling, which would split Pt 5d."], "caution": "Some of these results are doubtful; see the notes after them.", "structure": {"cell": {"a": 4.139, "b": 8.274, "c": 9.728}, "sites": [["Y", "2a", 0, 0, 0], ["Mg", "2d", 0.5, 0, 0.5], ["Mg", "8l", 0, 0.1827, 0.3355], ["Pt", "4j", 0.5, 0, 0.2245]], "relaxed_in": "r²SCAN", "starting_structure": "a calculated one from the Alexandria database"}, "values": {"filled_shells": {"Y 4d": {"electrons_per_atom": 2.2, "centre_eV": -2.23, "lower_mark_eV": -4.5, "upper_mark_eV": -0.3}, "Pt 5d": {"electrons_per_atom": 9.4, "centre_eV": -3.52, "lower_mark_eV": -4.2, "upper_mark_eV": -2.6}}, "states_at_the_fermi_level_per_eV_per_atom": 0.45, "mean_states_per_eV_per_atom_in_ranges_from_the_fermi_level": {"−1.5 to 0 eV": 0.37, "−0.3 to 0 eV": 0.44, "0 to 0.3 eV": 0.48, "0 to 1.5 eV": 0.47}, "shares_at_the_fermi_level_percent": {"Y 4d": 24, "Pt 5d": 9, "the rest": 66}, "states_at_the_fermi_level_per_eV_per_atom_of_its_element": {"Y 4d": 0.88, "Pt 5d": 0.16}}, "ground_state": {"method": "r²SCAN", "program": "our DFT code", "energy_above_hull_meV_per_atom": 49, "magnetic_order": "none"}, "notes_on_the_results": {"notes": ["Within 1.5 eV of the Fermi level the density of states, per eV and atom and averaged over about 0.1 eV, is highest (0.51) at +0.60 eV. Within 1.5 eV of the Fermi level it is lowest (0.27) at the lower end of that range.", "The rest of the states lies in shells that aren't named, such as most elements' outer s, or in no orbital, as between the atoms. At the Fermi level it is so large that the named shells are a poor description. Most metals' empty p shells aren't projected on, so their neighbours' counts and shares take in part of that weight."]}, "run_times": {"this_property": ["Our DFT code, r²SCAN single point with density of states (8 atoms, 10×10×10 k-mesh, 18×18×18 k-mesh for the density of states): 38 s on 16 vCPUs (AMD EPYC)."]}}